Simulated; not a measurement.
{"formula": "BaCuAgAs2", "space_group": "I-4m2", "property": "relaxed structure and formation energy", "method": {"name": "r²SCAN", "program": "dft", "known_error": "On compounds other than oxides and halides in our tests, it missed measured formation enthalpies by 0.06 eV per atom and volumes by 1.6% on average. Its competing phases and elements may have used any of our builds. Put on one zero, their energies agreed within 0.13 meV per atom in nine of ten, but about one magnetic run in fifty ended in another state."}, "notes": ["A learned potential took the relaxation's first steps, and DFT finished it. No distortion of lower symmetry was looked for, except any that an order of spins or orbitals brings, so the crystal may be unstable against one.", "The hull is built from a list of measured and predicted phases of these elements, in the same method. Most of those were relaxed by a learned potential and then loosely by DFT, which in a few left the potential's cell as it was.", "In our tests the cohesive energies of 22 transition metals missed by 0.4 eV per atom on average, and a compound carries its elements' errors in proportion.", "The states at the Fermi level are averaged over about 0.1 eV.", "The formation energy is relative to bcc Ba, fcc Cu, fcc Ag and black As (not its usual form).", "Our list of phases has no other structure of this formula, so none was compared."], "values": {"formation_energy_eV_per_atom": -0.545, "energy_above_hull_meV_per_atom": 69, "cohesive_energy_eV_per_atom": 3.45, "band_gap_eV": 0.0, "states_at_fermi_level_per_eV_per_atom": 0.32, "unenhanced_sommerfeld_coefficient_mJ_per_K2_per_mol_of_atoms": 0.75, "density_g_per_cm3": 6.93, "volume_Å3_per_atom": 21.99, "magnetic_order": "none", "dimensions_of_bonding": 3, "is_polar": false, "nearest_neighbours_Å": {"Ag–As": 2.63, "Cu–As": 2.63, "Ba–As": 3.45}, "neighbours": {"Ba": "8 As at 3.45 Å [2 more As at 4.12 Å]", "Cu": "4 As at 2.63 Å and 4 Ag at 3.17 Å [CuAs₄ tetrahedron, angles 106 to 117°]", "Ag": "4 As at 2.63 Å and 4 Cu at 3.17 Å [AgAs₄ tetrahedron, angles 106 to 117°]", "As": "2 Cu at 2.63 Å, 2 Ag at 2.63 Å, 1 As at 2.71 Å and 4 Ba at 3.45 Å"}, "shortest_distances_of_other_pairs_Å": {"Ba–Cu": 3.54, "Ba–Ag": 3.54}, "lowest_mixture_of_other_formulas": [{"formula": "Ba2Cu3As4", "space_group": "Ibam", "share_of_atoms": 0.6, "formation_energy_eV_per_atom": -0.692, "structure_is_by_analogy": true}, {"formula": "Ag", "share_of_atoms": 0.167}, {"formula": "BaAs3", "space_group": "C2/m", "share_of_atoms": 0.133, "formation_energy_eV_per_atom": -0.78, "structure_is_from": "the Materials Project"}, {"formula": "BaAgAs", "space_group": "P6_3/mmc", "share_of_atoms": 0.1, "formation_energy_eV_per_atom": -0.946, "structure_is_from": "the Materials Project"}], "energy_above_that_mixture_meV_per_atom": 69}, "structure": {"cell": {"a": 4.482, "c": 10.948}, "sites": [["Ba", "2a", 0, 0, 0], ["Cu", "2c", 0, 0.5, 0.25], ["Ag", "2d", 0, 0.5, 0.75], ["As", "4e", 0, 0, 0.3762]], "relaxed_in": "r²SCAN", "before_relaxation": {"source": "a calculated one from the Alexandria database", "space_group": "I-4m2", "cell": {"a": 4.47, "c": 11.325}, "sites": [["Ba", "2a", 0, 0, 0], ["Cu", "2c", 0, 0.5, 0.25], ["Ag", "2d", 0, 0.5, 0.75], ["As", "4e", 0, 0, 0.3749]]}}, "notes_on_the_results": {"notes": ["Through its 8 As, Ba shares faces with 4 Ba, edges with 4 Ba, 4 Cu and 4 Ag, and corners with 8 Cu and 8 Ag. Through its 4 As, Cu shares edges with 4 Ba and 4 Ag, and corners with 8 Ba and 4 Cu (Cu–As–Cu 117°). Through its 4 As, Ag shares edges with 4 Ba and 4 Cu, and corners with 8 Ba and 4 Ag (Ag–As–Ag 117°).", "No lower state came from starting with parallel spins."]}, "run_times": {"relaxation_and_ground_state": ["The learned potential PET-MAD, first guess at the structure, which DFT may not use (5 atoms): 13 s on 4 vCPUs (AMD EPYC).", "r²SCAN single point, 5 runs (5 atoms): from 8 s (75 k-points, spin-polarised) to 14 s (864 k-points) on 4 vCPUs (AMD EPYC), summing to 53 s.", "r²SCAN relaxation (5 atoms, 400 k-points, 5 steps): 17 s on 4 vCPUs (AMD EPYC).", "r²SCAN single point with band energies (5 atoms, 400 k-points, bands at 184 k-points): 26 s on 4 vCPUs (AMD EPYC).", "Together these used 7.3 vCPU-minutes."]}}